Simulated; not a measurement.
{"title": "On fluorinated bixbyite In₂O₃(111), with 3.4 F per nm², Al(CH₃)₃ hands one CH₃ to one In atom, and leaves with one of the surface's halogen atoms", "sort": "barrier of a ligand exchange", "process": "A model of a step in thermal atomic layer etching. Materials and reagents are varied systematically, so this pair needn't be a known or workable etch.", "equation": "F* + Al(CH₃)₃ → CH₃* + AlF(CH₃)₂", "notation": "A star marks what is bound to the surface. Each gas is the one written molecule, though some would condense or form dimers, as those of Al and Ga do strongly.", "surface": "fluorinated bixbyite In₂O₃(111), with 3.4 F per nm². The reacting atom is one of the top In atoms, chosen for its bonds to F. It starts with 3 O and 3 F as neighbours, of which no F is terminal. Only paths that hand the ligand to that atom were searched.", "series": [{"series": "On fluorides and fluorinated surfaces, Al(CH₃)₃ hands one CH₃ to a metal atom, and leaves with one of the surface's halogen atoms", "what_changes": "the surface", "here": "fluorinated bixbyite In₂O₃(111), with 3.4 F per nm²"}, {"series": "On fluorinated bixbyite In₂O₃(111), with 3.4 F per nm², a reagent hands one CH₃ to one In atom, and leaves with one of the surface's halogen atoms", "what_changes": "the reagent", "here": "Al(CH₃)₃"}, {"series": "On fluorinated bixbyite In₂O₃(111), with 3.4 F per nm², M(CH₃)₃ hands one CH₃ to one In atom, and leaves with one of the surface's halogen atoms", "what_changes": "the central atom M", "here": "Al"}, {"series": "On fluorinated bixbyite In₂O₃(111), with 3.4 F per nm², a compound of Al hands one CH₃ to one In atom, and leaves with one of the surface's halogen atoms", "what_changes": "the ligands that stay", "here": "Al(CH₃)₃"}, {"series": "On fluorinated bixbyite In₂O₃(111), with 3.4 F per nm², Al(CH₃)₂L hands one L to one In atom, and leaves with one of the surface's halogen atoms", "what_changes": "the ligand L", "here": "CH₃"}, {"series": "On fluorinated bixbyite In₂O₃(111), with 3.4 F per nm², Al(CH₃)₃ hands one CH₃ after another to one In atom", "what_changes": "the number that the atom has already", "here": 0}, {"series": "On fluorinated bixbyite In₂O₃(111), with 3.4 F per nm², AlL₃ hands one L to one In atom, and leaves with one of the surface's halogen atoms", "what_changes": "the ligand L", "here": "CH₃"}], "method": {"slab": "The slab was cut from the bulk crystal, with 3 trilayers, of which the lowest is held. Some of the top layer's O were each exchanged for two F, at places that were sought with the learned potential PET-MAD and ranked in r²SCAN+rVV10. Its back has the same ending, which is held too. For this record DFT relaxed all but the 43 held atoms of the slab's 126 (In₄₈O₆₆F₁₂), in a periodic cell of 14.32 by 14.32 Å at 120° (1.78 nm²) that is 25 Å high.", "dft": "Plane-wave PAW DFT, with a cutoff of 570 eV (around which the plane waves fade out), a 2×2 mesh of k-points shifted from Γ by 0.5 and 0.5 of a step, Gaussian smearing of 0.02 eV and a dipole correction. Each gas is one molecule in a box, at the same cutoff. Structures were converged on r²SCAN+rVV10's own forces, to 0.03 eV/Å unless a doubt says otherwise, by our optimiser, in which a learned potential only chooses the next point. Each energy is then a single point with a search for lower electronic states, magnetic ones included. The values in HSE06-D3(BJ), rev-vdW-DF2 and RPBE are such single points on r²SCAN+rVV10's structures, and not those methods' own minima or saddles. RPBE has no dispersion term, so can put a state that dispersion binds, as it does a large adsorbed molecule, far too high.", "search": "Paths were searched with the potential PET-MAD (PET-MAD-S 1.6, learned from r²SCAN without spin), with D3(BJ) added. From 36 choices of reacting atoms it relaxed 250 poses with the bonds half made, tried to climb from 46 of them to saddles, and drove the bonds from 20 other starts, and found 25 paths, repeats included. The choices were of these sorts: Al goes to a bridging F of the same In atom; Al goes to a bridging F that isn't bonded to that In atom. 7 of the lowest paths were then tried in DFT. The record gives one that runs downhill from the gas if there is one, and otherwise the lowest, preferring those without side reactions. Each saddle has a negative curvature in DFT, and was followed down on both sides. A lower path, or another reaction altogether, may exist. Any barrier between the gas and the path's start wasn't searched for in DFT. Where a path's products lie above its saddle, it was ranked mostly by their energy in the potential. The potential also searched for deeper bound states, from about 30 starts in which the ligand had already passed. In r²SCAN+rVV10, none had a rise to the products over 0.1 eV above the path's largest. DFT relaxed the adsorbed complex from a given start, which came from a separate calculation of this gas's adsorption anywhere on this face.", "zero_point_terms": "They are harmonic, from the vibrations of 17 atoms at and around the reacting bonds, with all the others held. None is given for a value whose free molecule isn't wholly among those atoms.", "warnings": "The optimiser's points go through the program's interface for dynamics, which can warn of a trajectory's energy whenever the search jumps to an unrelated structure. A real change of electronic state at a given structure shows against its single point, and is then listed as a doubt."}, "known_errors": ["This sort missed our check against the temperatures at which chlorosilanes begin to exchange Cl for F on fluoride powders, which tests only an order. Over 14 cases, the path's highest point over the free reagent in r²SCAN+rVV10 put 16 of 22 like pairs (73%) in the measured order, where the mark was 75% and chance gives 50%. No other reagent or sort of surface was tested. Si(CH₃)₄, which doesn't react, lay above SiCl₄ on 5 of the 5 fluorides that have both values, where the mark was 5 of 6. No single step's measured barrier was found.", "A search with twice the effort and another seed led DFT to a highest saddle or a product over 0.1 eV lower in 8 of 28 repeated cases (by up to 1.19 eV), and to another sort of outcome in 3. On bare oxides alone, it found a lower one in 4 of 7. A finer k-mesh changed 14 cases' energies by 0.003 eV on average (0.4% of their mean size), and by at most 0.01.", "Molecules and crystals passed our check of the changes between like cases, against measured or tabulated enthalpies, which include the vibrations that these energies lack. r²SCAN+rVV10's mean errors, with their shares of the enthalpies' mean size, were 0.17 eV (5%) for 19 sublimations of halides, 0.10 eV (9%) for 13 gaseous dimers and adducts, 0.31 eV (33%) for 9 gas reactions that each exchange two to four F for Cl (half of it from InF₃ alone) and 0.33 eV (35%) for 4 reactions that form gaseous acetylacetonates. In the first two groups its values mostly lie above the enthalpies. On r²SCAN+rVV10's structures the four shares were 4, 8, 50 and 52% in HSE06-D3(BJ); 11, 10, 39 and 46% in rev-vdW-DF2; 43, 42, 41 and 53% in RPBE; 4, 5, 35 and 24% in ωB97M-V.", "Energies are electronic ones, extrapolated to no smearing, with no zero-point, thermal or entropy terms and no spin–orbit coupling. They hold for this slab and coverage, and the slab's size wasn't varied for this case."], "doubts": ["Some of these results are doubtful; see the notes after them."], "reacting_bonds": {"site_and_mechanism": "Al goes to a bridging F that isn't bonded to that In atom", "bonds_to_form": ["C132–In102", "Al127–F125"], "bonds_to_break": ["Al127–C132"]}, "outcome": "One saddle was found on the path. The step's largest rise is from the path's end to the products apart.", "values": [{"quantity": "barrier", "definition": "The energy of the saddle less that of the adsorbed complex. The path itself starts 0.28 eV above the latter, and no barrier between those two was calculated.", "eV": {"r²SCAN+rVV10": 1.41, "HSE06-D3(BJ)": 1.42, "rev-vdW-DF2": 1.25, "RPBE": 0.94}, "agreement": "The slab's 3 methods with dispersion span 0.17 eV, or 12% of r²SCAN+rVV10's value.", "zero_point_term_to_add_eV": {"r²SCAN+rVV10": 0.02}}, {"quantity": "saddle's energy from the gas", "definition": "The energy of the saddle less that of the reactants apart. It's negative where the saddle lies below the gas's level.", "eV": {"r²SCAN+rVV10": -0.65, "HSE06-D3(BJ)": -0.66, "rev-vdW-DF2": -0.36, "RPBE": 0.57}, "agreement": "The slab's 3 methods with dispersion agree on the sign, and span 0.30 eV, or 46% of r²SCAN+rVV10's value. RPBE, without dispersion, has the opposite sign to r²SCAN+rVV10."}, {"quantity": "reverse barrier", "definition": "The energy of the saddle less that of the path's end.", "eV": {"r²SCAN+rVV10": 1.99, "HSE06-D3(BJ)": 2.1, "rev-vdW-DF2": 1.92, "RPBE": 1.77}, "agreement": "The slab's 3 methods with dispersion span 0.18 eV, or 9% of r²SCAN+rVV10's value.", "zero_point_term_to_add_eV": {"r²SCAN+rVV10": 0.0}}, {"quantity": "largest rise", "definition": "Each method's own largest rise from one state to a later one, between the reactants and the products, among the states that it calculated. In r²SCAN+rVV10 it's from the path's end to the products apart.", "eV": {"r²SCAN+rVV10": 2.55, "HSE06-D3(BJ)": 2.57, "rev-vdW-DF2": 2.07, "RPBE": 1.17}, "agreement": "The slab's 3 methods with dispersion span 0.50 eV, or 20% of r²SCAN+rVV10's value."}, {"quantity": "adsorption energy", "definition": "The energy of the adsorbed complex less that of the reactants apart. It's negative where the gas binds. That state is a chemically bound adduct, with Al127–O114 formed.", "eV": {"r²SCAN+rVV10": -2.06, "HSE06-D3(BJ)": -2.09, "rev-vdW-DF2": -1.61, "RPBE": -0.37}, "agreement": "The slab's 3 methods with dispersion agree on the sign, and span 0.48 eV, or 23% of r²SCAN+rVV10's value. RPBE, without dispersion, has the same sign as r²SCAN+rVV10."}, {"quantity": "reaction energy", "definition": "The energy of the products apart less that of the reactants apart. It's negative where the step releases energy. The surface after was relaxed from this path's end, and may not be in its lowest form.", "eV": {"r²SCAN+rVV10": -0.09, "HSE06-D3(BJ)": -0.19, "rev-vdW-DF2": -0.21, "RPBE": -0.03}, "agreement": "The slab's 3 methods with dispersion agree on the sign, and span 0.12 eV."}, {"quantity": "reaction energy before anything leaves", "definition": "The energy of the path's end less that of the reactants apart.", "eV": {"r²SCAN+rVV10": -2.64, "HSE06-D3(BJ)": -2.76, "rev-vdW-DF2": -2.28, "RPBE": -1.2}, "agreement": "The slab's 3 methods with dispersion agree on the sign, and span 0.48 eV, or 18% of r²SCAN+rVV10's value. RPBE, without dispersion, has the same sign as r²SCAN+rVV10."}, {"quantity": "desorption energy of what leaves", "definition": "The energy of the products apart less that of the path's end. It includes the surface's relaxation afterwards, and no barrier to it was searched for.", "eV": {"r²SCAN+rVV10": 2.55, "HSE06-D3(BJ)": 2.57, "rev-vdW-DF2": 2.07, "RPBE": 1.17}, "agreement": "The slab's 3 methods with dispersion agree on the sign, and span 0.50 eV, or 20% of r²SCAN+rVV10's value. RPBE, without dispersion, has the same sign as r²SCAN+rVV10."}], "rate_constants": {"about": "log₁₀ of rates in s⁻¹ over one saddle at one site, by harmonic transition-state theory. Each takes its method's energies, and r²SCAN+rVV10's quantum vibrations of the atoms that the zero-point terms cover, with those under 50 cm⁻¹ raised to that. The spread is that of the methods with dispersion. It isn't the whole error, since tunnelling, other paths, anharmonic motion and the other atoms' entropy are left out. None is given where a barrier is too low for the theory, or from a molecule that the method binds by under 3kT. They haven't been checked against measurements, and aren't rates of growth or etching.", "tables": [{"of": "From the adsorbed complex over the saddle. The molecule can desorb instead, so this doesn't rank gases by how readily they react. The products lie above this saddle, so the whole step can be far slower.", "rates": [{"celsius": 150, "log10_per_second": {"r²SCAN+rVV10": -5.1, "HSE06-D3(BJ)": -5.2, "rev-vdW-DF2": -3.1, "RPBE": 0.5}, "spread_in_decades": 2.1}, {"celsius": 250, "log10_per_second": {"r²SCAN+rVV10": -1.8, "HSE06-D3(BJ)": -2.0, "rev-vdW-DF2": -0.3, "RPBE": 2.7}, "spread_in_decades": 1.7}, {"celsius": 350, "log10_per_second": {"r²SCAN+rVV10": 0.4, "HSE06-D3(BJ)": 0.2, "rev-vdW-DF2": 1.7, "RPBE": 4.2}, "spread_in_decades": 1.5}]}, {"of": "Backwards from the path's end over the saddle. The molecule can desorb instead, so this doesn't rank gases by how readily they react.", "rates": [{"celsius": 150, "log10_per_second": {"r²SCAN+rVV10": -11.8, "HSE06-D3(BJ)": -13.1, "rev-vdW-DF2": -10.9, "RPBE": -9.2}, "spread_in_decades": 2.2}, {"celsius": 250, "log10_per_second": {"r²SCAN+rVV10": -7.3, "HSE06-D3(BJ)": -8.3, "rev-vdW-DF2": -6.6, "RPBE": -5.2}, "spread_in_decades": 1.7}, {"celsius": 350, "log10_per_second": {"r²SCAN+rVV10": -4.2, "HSE06-D3(BJ)": -5.1, "rev-vdW-DF2": -3.6, "RPBE": -2.4}, "spread_in_decades": 1.5}]}]}, "notes": ["The bond Al127–F125 is already made at the path's start, so the reagent is chemically bound there, and any barrier to that bond's forming is unknown."], "states": {"about": "All of these are r²SCAN+rVV10's, unless a key names another method. An atom's number is its place in the cell, and a bonded neighbour is any atom within about 1.3 times the sum of the covalent radii, which at a saddle can be a mere contact. Energies count from the surface before the step, with any arriving gas far away. An imaginary wavenumber is from DFT's curvature along a direction that the optimiser's model gave, so its size is a lower limit. Stiff vibrations are the harmonic ones above 1300 cm⁻¹, of the atoms around the reacting bonds alone. A slab's gap and edges are those of the whole thin slab at its k-points, surface states and underside included, so they aren't the material's own. Those points omit Γ, so they can overstate even the slab's gap, and serve only to compare states. Where a molecule has no bound empty level, its LUMO is a state of its box. The dipole is the whole cell's, and is positive where its positive end is on top.", "in_order": [{"state": "the surface before the step", "is": "a minimum", "bonded_neighbours_Å": {"In102": "O85 2.11, O86 2.11, O84 2.11, F122 2.22, F123 2.22, F121 2.22", "F125": "In109 2.20, In105 2.27"}, "bader_charges_e": {"In102": 2.03, "F125": -0.79}, "gap_eV": {"r²SCAN+rVV10": 1.99, "HSE06-D3(BJ)": 2.96}, "band_edges_from_the_vacuum_eV": {"r²SCAN+rVV10": {"highest_filled": -7.25, "lowest_empty": -5.26}, "HSE06-D3(BJ)": {"highest_filled": -7.94, "lowest_empty": -4.98}}, "dipole_e_Å": 0.04}, {"state": "the arriving gas", "is": "a molecule of AlC₃H₉", "lengths_Å": {"Al127–C132": 1.95}, "stiff_vibrations_per_cm": [1442, 1447, 3005, 3070, 3099], "bonded_neighbours_Å": {"Al127": "C128 1.95, C132 1.95, C136 1.95", "C132": "H134 1.09, H133 1.09, H135 1.10, Al127 1.95"}, "bader_charges_e": {"Al127": 2.35, "C132": -0.75}, "homo_lumo_gap_eV": {"r²SCAN+rVV10": 5.76, "HSE06-D3(BJ)": 6.42}}, {"state": "the adsorbed complex", "is": "a minimum off the path, the lowest that was found with the gas whole, which may lie at another site", "energy_eV": -2.06, "lengths_Å": {"Al127–C132": 2.18, "Al127–O114": 1.84, "C132–In98": 2.37}, "stiff_vibrations_per_cm": [1418, 1460, 2952, 3019, 3113], "bonded_neighbours_Å": {"In98": "O93 2.10, O94 2.23, O91 2.25, O114 2.26, O74 2.27, C132 2.37", "O114": "Al127 1.84, In99 2.17, In104 2.19, In98 2.26", "Al127": "O114 1.84, C128 1.96, C136 1.96, C132 2.18", "C132": "H134 1.09, H135 1.10, H133 1.10, Al127 2.18, In98 2.37"}, "bader_charges_e": {"In98": 1.88, "O114": -1.45, "Al127": 2.43, "C132": -0.68, "sum over the atoms from the gas": 0.25}, "gap_eV": {"r²SCAN+rVV10": 1.47, "HSE06-D3(BJ)": 2.31}, "dipole_e_Å": 0.07, "other_bonds_since_the_reactants": "In98–C132 and O114–Al127 formed"}, {"state": "the path's start", "is": "a minimum", "energy_eV": -1.78, "lengths_Å": {"C132–In102": 6.64, "Al127–F125": 1.78, "Al127–C132": 1.95}, "bonded_neighbours_Å": {"In102": "O85 2.10, O84 2.11, O86 2.11, F121 2.16, F122 2.21, F123 2.23", "F125": "Al127 1.78, In109 2.16", "Al127": "F125 1.78, C132 1.95, C136 1.98, C128 2.08", "C132": "H134 1.09, H135 1.09, H133 1.09, Al127 1.95"}, "bader_charges_e": {"In102": 2.03, "F125": -0.89, "Al127": 2.44, "C132": -0.72, "sum over the atoms from the gas": 0.16}, "gap_eV": {"r²SCAN+rVV10": 1.35, "HSE06-D3(BJ)": 2.22}, "dipole_e_Å": 0.01, "other_bonds_since_the_reactants": "In96–C128 formed, and In105–F125 parted"}, {"state": "the saddle", "is": "a saddle", "energy_eV": -0.65, "lengths_Å": {"C132–In102": 2.62, "Al127–F125": 1.83, "Al127–C132": 2.11}, "angles_deg": {"Al127–C132–In102": 130, "C132–Al127–F125": 102}, "imaginary_wavenumber_per_cm": 71, "stiff_vibrations_per_cm": [1373, 1443, 3027, 3183, 3223], "bonded_neighbours_Å": {"In102": "O85 2.14, O84 2.15, O86 2.18, F122 2.26, F121 2.30, F123 2.53, C132 2.62", "F125": "Al127 1.83, In109 2.14", "Al127": "F125 1.83, C136 1.96, C128 1.96, C132 2.11", "C132": "H135 1.08, H133 1.09, H134 1.09, Al127 2.11, In102 2.62"}, "bader_charges_e": {"In102": 1.92, "F125": -0.86, "Al127": 2.42, "C132": -0.62}, "gap_eV": {"r²SCAN+rVV10": 0.81, "HSE06-D3(BJ)": 1.6}, "dipole_e_Å": -0.2, "other_bonds_since_the_reactants": "In105–F125 parted"}, {"state": "the path's end", "is": "a minimum", "energy_eV": -2.64, "lengths_Å": {"C132–In102": 2.18, "Al127–F125": 1.74, "Al127–C132": 4.46}, "stiff_vibrations_per_cm": [1418, 1458, 3014, 3097, 3122], "bonded_neighbours_Å": {"In102": "O85 2.11, O84 2.18, O86 2.18, C132 2.18, F122 2.40, F123 2.45", "F125": "Al127 1.74, In105 2.17", "Al127": "F125 1.74, F121 1.77, C136 1.94, C128 1.98", "C132": "H134 1.09, H135 1.09, H133 1.09, In102 2.18"}, "bader_charges_e": {"In102": 1.76, "F125": -0.87, "Al127": 2.49, "C132": -0.4}, "gap_eV": {"r²SCAN+rVV10": 1.75, "HSE06-D3(BJ)": 2.63}, "dipole_e_Å": 0.1, "other_bonds_since_the_reactants": "F121–Al127 formed, and In100–F121, In102–F121 and In109–F125 parted"}, {"state": "the surface after the step", "is": "a minimum", "lengths_Å": {"C132–In102": 2.2}, "stiff_vibrations_per_cm": [1416, 1464, 2975, 3042, 3089], "bonded_neighbours_Å": {"In102": "O85 2.12, O84 2.18, O86 2.18, C132 2.20, F122 2.39, F123 2.40", "C132": "H135 1.09, H133 1.10, H134 1.10, In102 2.20"}, "bader_charges_e": {"In102": 1.79, "C132": -0.42}, "gap_eV": {"r²SCAN+rVV10": 2.02, "HSE06-D3(BJ)": 2.98}, "band_edges_from_the_vacuum_eV": {"r²SCAN+rVV10": {"highest_filled": -7.12, "lowest_empty": -5.1}, "HSE06-D3(BJ)": {"highest_filled": -7.81, "lowest_empty": -4.83}}, "dipole_e_Å": 0.17, "other_bonds_since_the_reactants": "In105–F121 formed, and In100–F121 and In102–F121 parted"}, {"state": "the leaving gas", "is": "a molecule of AlC₂H₆F", "lengths_Å": {"Al127–F125": 1.66}, "bonded_neighbours_Å": {"F125": "Al127 1.66", "Al127": "F125 1.66, C136 1.94, C128 1.94"}, "bader_charges_e": {"F125": -0.89, "Al127": 2.41}, "homo_lumo_gap_eV": {"r²SCAN+rVV10": 6.15, "HSE06-D3(BJ)": 6.69}}]}, "structures": {"about": "Positions in Å of the reacting groups and the atoms that hold them, with the vacuum along +z. The minima and saddles are r²SCAN+rVV10's. The slab is periodic in its plane, so two bonded atoms may be printed a cell apart.", "the path's start": "O84 15.97 0.92 12.26; O85 14.35 -1.93 12.27; O86 12.63 0.94 12.28; In96 14.03 6.04 13.12; In102 14.30 -0.03 13.14; In105 17.98 6.19 13.26; In109 16.17 2.81 13.36; F121 14.33 1.80 14.29; F122 12.66 -0.94 14.30; F123 15.93 -1.00 14.31; F125 15.69 4.16 14.97; Al127 15.52 5.51 16.11; C128 14.19 6.98 15.48; H129 13.12 6.82 15.58; H130 14.49 7.39 16.46; H131 14.36 7.85 14.83; C132 14.73 4.75 17.73; H133 13.73 4.36 17.55; H134 15.33 3.93 18.12; H135 14.64 5.49 18.54; C136 17.35 6.26 16.17; H137 18.15 5.61 15.78; H138 17.52 7.27 15.79; H139 17.61 6.32 17.24", "the saddle": "O84 15.90 0.88 12.37; O85 14.34 -1.86 12.38; O86 12.62 0.89 12.33; In96 14.00 6.04 12.94; In102 14.27 0.00 13.45; In105 18.01 6.21 13.22; In109 16.18 2.82 13.34; F121 14.12 2.19 14.13; F122 12.48 -1.02 14.38; F123 16.29 -1.22 14.34; F125 16.08 3.28 15.42; Al127 15.40 2.36 16.85; C128 13.81 3.38 17.37; H129 13.12 3.54 16.54; H130 13.24 2.88 18.16; H131 14.08 4.37 17.76; C132 14.84 0.54 15.95; H133 13.80 0.79 15.78; H134 15.59 0.75 15.19; H135 15.02 -0.40 16.45; C136 16.95 2.08 18.02; H137 17.76 1.56 17.50; H138 17.36 3.02 18.38; H139 16.70 1.48 18.90", "the path's end": "O84 15.97 0.92 12.29; O85 14.33 -1.83 12.36; O86 12.62 0.98 12.32; In96 13.99 6.03 13.02; In102 14.29 0.03 13.35; In105 18.00 6.20 13.29; In109 16.25 2.80 13.30; F121 15.72 3.77 15.15; F122 12.40 -1.06 14.36; F123 16.20 -1.12 14.36; F125 17.33 5.80 15.32; Al127 15.93 5.20 16.17; C128 14.43 6.46 15.86; H129 14.61 7.26 15.12; H130 13.45 6.01 15.68; H131 14.32 7.03 16.79; C132 14.33 1.15 15.22; H133 13.74 2.06 15.28; H134 15.34 1.37 15.57; H135 13.89 0.43 15.92; C136 16.36 4.63 17.98; H137 17.18 3.90 17.99; H138 16.67 5.47 18.61; H139 15.51 4.16 18.47"}, "notes_on_the_results": {"doubts": ["In the adsorbed complex, from which the barrier counts, the gas is bonded to In98 and O114 and not to the reacting site. In r²SCAN+rVV10 0.28 eV of that value is its move from there to the path's start."]}, "run_times": ["search for a molecule's low forms with the learned potential OrbMol-v2, 2 runs (10 to 13 atoms): 18 s each on 8 vCPUs (AMD EPYC).", "search for the step's paths with the learned potential PET-MAD and D3(BJ) (139 atoms): 8,820 s on 16 vCPUs (AMD EPYC).", "r²SCAN+rVV10 relaxation, with the learned potential PET-MAD choosing the steps, 13 runs (126 to 139 atoms): 103 to 651 s each on 16 vCPUs (AMD EPYC, AMD EPYC 9755, Intel Xeon).", "r²SCAN+rVV10 single point, with a search for lower electronic states, 16 runs (126 to 139 atoms): 194 to 498 s each on 16 vCPUs (AMD EPYC, AMD EPYC 9755, Intel Xeon).", "r²SCAN+rVV10 relaxation of a molecule in the DFT code, with the learned potential PET-MAD choosing the steps, 3 runs (10 to 13 atoms): 21 to 46 s each on 8 vCPUs (AMD EPYC).", "r²SCAN+rVV10 single point of a molecule in the DFT code, with a search for lower electronic states, 5 runs (10 to 13 atoms): 26 to 50 s each on 8 vCPUs (AMD EPYC).", "r²SCAN+rVV10 search for saddles and their ends in the DFT code, with the learned potential PET-MAD choosing the steps (139 atoms): 6,532 s on 16 vCPUs (AMD EPYC).", "rev-vdW-DF2 single point of a molecule in the DFT code, with a search for lower electronic states, 4 runs (10 to 13 atoms): 19 to 33 s each on 8 vCPUs (AMD EPYC).", "RPBE single point of a molecule in the DFT code, with a search for lower electronic states, 4 runs (10 to 13 atoms): 11 to 20 s each on 8 vCPUs (AMD EPYC).", "HSE06-D3(BJ) single point of a molecule in the DFT code, with a search for lower electronic states, 4 runs (10 to 13 atoms): 29 to 46 s each on 8 vCPUs (AMD EPYC).", "rev-vdW-DF2 single point, with a search for lower electronic states, 4 runs (126 to 139 atoms): 131 to 422 s each on 16 vCPUs (AMD EPYC, Intel Xeon 6975P-C).", "RPBE single point, with a search for lower electronic states, 4 runs (126 to 139 atoms): 143 to 301 s each on 16 vCPUs (AMD EPYC, AMD EPYC 9755).", "HSE06-D3(BJ) single point, with a search for lower electronic states, 3 runs (126 to 129 atoms): 31 to 39 s each on one H200.", "rev-vdW-DF2 single points on 4 structures in the DFT code, with a search for lower electronic states (139 atoms): 1,317 s on 16 vCPUs (AMD EPYC).", "RPBE single points on 4 structures in the DFT code, with a search for lower electronic states (139 atoms): 1,435 s on 16 vCPUs (AMD EPYC).", "HSE06-D3(BJ) single points on 4 structures in the DFT code, with a search for lower electronic states (139 atoms): 154 s on one H100.", "r²SCAN+rVV10 force constants by finite differences in the DFT code, 6 runs (126 to 139 atoms): 2,275 to 5,316 s each on 16 vCPUs (AMD EPYC, Intel Xeon, Intel Xeon 6975P-C).", "r²SCAN+rVV10 force constants by finite differences in the DFT code, 2 runs (10 to 13 atoms): 157 to 297 s each on 8 vCPUs (AMD EPYC).", "search for bound states with the learned potential PET-MAD and D3(BJ) (139 atoms): 380 s on 16 vCPUs (AMD EPYC).", "HSE06-D3(BJ) single point, with a search for lower electronic states (139 atoms): 39 s on one H100.", "ωB97M-V single point, with a search for lower electronic states, 2 runs (126 to 129 atoms): 99 to 111 s each on one H200.", "search for low forms with the learned potential PET-MAD and D3(BJ) (129 atoms): 1,470 s on 16 vCPUs (AMD EPYC).", "r²SCAN+rVV10 relaxation of a molecule in the DFT code, with the learned potential OrbMol-v2 choosing the steps, 2 runs (10 to 13 atoms): 20 to 28 s each on 16 vCPUs (AMD EPYC).", "a run of the DFT code that needed more memory, 2 runs (10 to 13 atoms): 31 to 49 s each on 8 vCPUs (AMD EPYC).", "ωB97M-V single point of a molecule in the DFT code, with a search for lower electronic states, 2 runs (10 to 13 atoms): 19 s each on one H200."]}